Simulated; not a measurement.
{"formula": "RbSb4F13", "space_group": "I4/m", "property": "electronic permittivity and Born charges", "method": {"name": "HSE06 perturbation theory, with the ions held, on the structure from r²SCAN+rVV10", "program": "dft", "known_error": "In our tests of HSE06 on 19 crystals without moments, the electronic permittivity was typically 2% from the measured one, and at worst 35% too low."}, "notes": ["The indices and the reflectance, at normal incidence, hold well below the gap and above the vibrations, and the polarisability is by Clausius and Mossotti's relation. A single permittivity is a mean over directions, and the single index and the reflectance follow from the mean electronic permittivity. The principal indices are listed lowest first, and the birefringence is their spread.", "Tensors have x along a and y in the plane of a and b, and a Born tensor is that of the atom at its site's listed position, with a row for each direction of the field. An element's sites are numbered in the structure's order.", "The values leave out spin–orbit coupling.", "The remaining notes are on the crystal's structure and ground state.", "The gap of a halide in r²SCAN+rVV10 is typically 25 to 35% too narrow, by our tests."], "caution": "Some of these results are doubtful; see the notes after them.", "structure": {"cell": {"a": 9.95, "c": 5.753}, "sites": [["Rb", "2a", 0, 0, 0], ["Sb", "8h", 0.2233, 0.4976, 0], ["F", "2b", 0, 0, 0.5], ["F", "8h", 0.0654, 0.6178, 0], ["F", "16i", 0.1151, 0.2087, 0.2596]], "relaxed_in": "r²SCAN+rVV10", "starting_structure": "a calculated one from the Materials Cloud three-dimensional crystals database, as copied in the data set Massive Atomic Diversity"}, "values": {"electronic_permittivity": 2.57, "refractive_index": 1.6, "principal_refractive_indices": [1.58, 1.613, 1.613], "birefringence": 0.033, "reflectance_below_the_gap": 0.054, "electronic_polarisability_Å3_per_formula_unit": 23.3, "electronic_permittivity_tensor": [[2.6, 0, 0], [0, 2.6, 0], [0, 0, 2.5]], "born_charges_e": [{"site": "Rb", "mean": 1.33, "tensor": [[1.2, -0.07, 0], [0.07, 1.2, 0], [0, 0, 1.57]]}, {"site": "Sb", "mean": 3.39, "tensor": [[3.87, -0.21, 0], [-0.18, 3.34, 0], [0, 0, 2.96]]}, {"site": "F1", "mean": -1.51, "tensor": [[-1.85, -0.14, 0], [0.14, -1.85, 0], [0, 0, -0.82]]}, {"site": "F2", "mean": -1.2, "tensor": [[-1.67, 0.8, 0], [0.45, -1.06, 0], [0, 0, -0.87]]}, {"site": "F3", "mean": -1.07, "tensor": [[-1.09, 0.29, 0.3], [0.4, -0.99, -0.19], [0.51, -0.21, -1.14]]}]}, "ground_state": {"method": "r²SCAN+rVV10", "program": "dft", "energy_above_hull_meV_per_atom": 71, "magnetic_order": "none"}, "notes_on_the_results": {"notes": ["The structure's stability wasn't tested in HSE06. In r²SCAN+rVV10 a vibration at Γ is imaginary, at 122i cm⁻¹.", "The remaining notes are on the crystal's structure and ground state.", "The crystal lies 71 meV per atom above another structure of this formula, one built by analogy with a form of KSb₄F₁₃, in space group I-4."]}, "run_times": {"this_property": ["HSE06 single point (18 atoms, 3×3×3 k-mesh): 17 s on 16 vCPUs (Intel Xeon).", "HSE06 DFPT permittivity and Born charges with their ground state (18 atoms, 3×3×3 k-mesh, further k-points of its own for the field's response): 42 s on 32 vCPUs (Intel Xeon).", "Together these used 27 vCPU-minutes."]}}